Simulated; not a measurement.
{"formula": "HfTa2Ru3", "space_group": "Cmmm", "property": "Bader charges", "method": {"name": "r²SCAN, with Bader's analysis of the density", "program": "our DFT code", "known_error": "In our tests on over 100 crystals, our DFT code's and VASP's mean charges of an element differed by 0.01 e in the median, and by about 0.3 e at most, in perchlorates, where our DFT code's match a calculation with all the electrons."}, "notes": ["Sites are numbered by element in the order of the structure's list, and are given only where an element's atoms differ by 0.05 e or more.", "A Bader charge is not an oxidation state: in a salt it's usually smaller, and in an alloy it also counts how the atoms share the space.", "Our own script averages the atoms' charges, and gives any maximum of the density on a bond between two like atoms of a non-metal or metalloid to those atoms.", "Electrons between the atoms, as in an electride, count as an atom's unless the density has a maximum there.", "The values leave out spin–orbit coupling.", "The remaining notes are on the crystal's structure and ground state.", "The magnetic orders were compared without spin–orbit coupling, which is strong on Ru, and can change which is lowest."], "caution": "The crystal's structure or ground state is in some doubt; see the notes after the results.", "structure": {"cell": {"a": 4.519, "b": 13.54, "c": 3.156}, "sites": [["Hf", "2a", 0, 0, 0], ["Ta", "4i", 0, 0.3316, 0], ["Ru", "2c", 0.5, 0, 0.5], ["Ru", "4j", 0, 0.1693, 0.5]], "relaxed_in": "r²SCAN", "starting_structure": "a calculated one, made by putting other elements into a structure from the Materials Project or the Crystallography Open Database and relaxing it with the learned potential PET-OMat"}, "values": {"mean_charges_e": {"Hf": 1.58, "Ta": 1.17, "Ru": -1.31}, "charges_of_unlike_sites_e": {"Ru1": -1.36, "Ru2": -1.28}, "mean_basin_volumes_Å3": {"Hf": 12.4, "Ta": 13.8, "Ru": 18.8}}, "ground_state": {"method": "r²SCAN", "program": "our DFT code", "energy_above_hull_meV_per_atom": 70, "magnetic_order": "ferromagnetic"}, "notes_on_the_results": {"notes": ["The remaining notes are on the crystal's structure and ground state.", "The crystal's relaxation began in space group Pmma with 12 atoms in the primitive cell, and ended within 0.03 Å of the higher symmetry of space group Cmmm.", "DFT often gives a metal weak moments that the real one lacks, so this one's may not be real."]}, "run_times": {"this_property": ["Our DFT code, r²SCAN single point with Bader charges (12 atoms, 504 k-points, spin-polarised): 50 s on 16 vCPUs (AMD EPYC)."]}}